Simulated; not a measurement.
{"formula": "C26H32Cd2N6O12", "space_group": "P-1", "property": "band gap under pressure", "method": {"name": "r²SCAN+rVV10, from cells of slightly less and more volume with the shape and atoms relaxed, at 0 K", "program": "dft", "known_error": "In our tests of r²SCAN on nine mostly stiff crystals without moments, the gap's dE/d ln V was on average 1.0 eV from the measured one and its dE/dP 7 meV per GPa, though a soft crystal's error per GPa can be many times that."}, "notes": ["Its molecules, chains or layers are only weakly bound to one another, so the modulus, and any slope per GPa, is rough.", "The remaining notes are on the crystal's structure and ground state.", "The gap in r²SCAN+rVV10 is typically 20 to 30% too narrow, by our tests."], "values": {"gap_slope_with_pressure_meV_per_GPa": -87.4, "gap_slope_with_log_volume_eV": 1.38, "least_direct_gap_slope_with_log_volume_eV": 1.45, "hydrostatic_bulk_modulus_GPa": 15.8}, "structure": {"cell": {"a": 7.489, "b": 9.696, "c": 10.47, "alpha": 88.15, "beta": 78.93, "gamma": 72.41}, "sites": [["N", "2i", -0.004, 0.2465, 0.34], ["N", "2i", 0.0478, 0.7251, 0.8593], ["N", "2i", 0.0893, 0.1461, 0.1392], ["H", "2i", 0.015, 0.5423, 0.1373], ["H", "2i", 0.0817, 0.7541, 0.0458], ["H", "2i", 0.17, 0.3685, 0.9449], ["H", "2i", 0.2109, 0.5629, 0.715], ["H", "2i", 0.209, 0.0393, 0.295], ["H", "2i", 0.2401, 0.8908, 0.4545], ["H", "2i", 0.2522, 0.6021, 0.9578], ["H", "2i", 0.2373, 0.0191, 0.9179], ["H", "2i", 0.2755, 0.8718, 0.1159], ["H", "2i", 0.3662, 0.7572, 0.3602], ["H", "2i", 0.3559, 0.3729, 0.6026], ["H", "2i", 0.3295, 0.2836, 0.7227], ["H", "2i", 0.3551, 0.4029, 0.1074], ["H", "2i", 0.4478, 0.6993, 0.1054], ["H", "2i", 0.5183, 0.8577, 0.0989], ["H", "2i", 0.5066, 0.8115, 0.5453], ["Cd", "2i", 0.003, 0.2822, 0.5537], ["C", "2i", 0.0188, 0.4317, 0.9594], ["C", "2i", 0.1026, 0.6659, 0.7396], ["C", "2i", 0.101, 0.6636, 0.9803], ["C", "2i", 0.111, 0.1327, 0.2612], ["C", "2i", 0.2428, 0.0541, 0.6611], ["C", "2i", 0.2645, 0.4339, 0.3646], ["C", "2i", 0.3373, 0.9273, 0.8604], ["C", "2i", 0.3582, 0.9275, 0.725], ["C", "2i", 0.4097, 0.3088, 0.2883], ["C", "2i", 0.4185, 0.8089, 0.0685], ["C", "2i", 0.4401, 0.8092, 0.9232], ["C", "2i", 0.4359, 0.3086, 0.1528], ["C", "2i", 0.4863, 0.8096, 0.6504], ["O", "2i", 0.1652, 0.1733, 0.7243], ["O", "2i", 0.1904, 0.5436, 0.3039], ["O", "2i", 0.224, 0.0408, 0.5448], ["O", "2i", 0.2167, 0.4251, 0.4877], ["O", "2i", 0.2353, 0.8228, 0.3885], ["O", "2i", 0.4048, 0.346, 0.6835]], "relaxed_in": "r²SCAN+rVV10", "starting_structure": "a measured one from the Crystallography Open Database"}, "ground_state": {"method": "r²SCAN+rVV10", "program": "dft", "energy_above_hull_meV_per_atom": 146, "band_gap_eV": 3.84, "magnetic_order": "none"}, "notes_on_the_results": {"notes": ["With 2% less and more volume (steps of 0.02 in ln V), and the shape and atoms relaxed, the pressure changes by +0.34 and −0.29 GPa, which is a bulk modulus of 15.8 GPa. Each 1% of volume changes a by 0.58%, b by 0.35% and c by 0.23%, and the angles too.", "The r²SCAN+rVV10 gap changes by −28 meV when squeezed and by +27 meV when stretched, so dE/d ln V is 1.38 eV and dE/dP is −87.4 meV per GPa.", "The least direct gap changes by −29 meV when squeezed and by +28 meV when stretched, so its dE/d ln V is 1.45 eV and its dE/dP is −91.6 meV per GPa.", "The remaining notes are on the crystal's structure and ground state.", "Its volume ends 7% smaller than in the measured structure from which it began. The calculation leaves out thermal and zero-point expansion."]}, "run_times": {"this_property": ["r²SCAN+rVV10 relaxation in a fixed cell, 11 runs (78 atoms, 60 k-points): from 53 s (1 step) to 4.6 min (10 steps) on 16 vCPUs (Intel Xeon), summing to 33 min.", "r²SCAN+rVV10 single point with band energies, 3 runs (78 atoms, 18 k-points): from 29 s (bands at 38 k-points) to 47 s (bands at 66 k-points) on 16 vCPUs (Intel Xeon), summing to 1.9 min.", "Together these used 9.4 vCPU-hours."]}}